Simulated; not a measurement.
{"material": "amorphous Sb₂₀Ge₁₈Se₆₂", "nominal_atomic_percent": {"Ge": 18.0, "Sb": 20.0, "Se": 62.0}, "how_its_cells_were_made": "A learned potential (a NEP) cooled 6 melts of about 100 atoms (starting temperature 1200 K) at 0.7 K/ps, under 0.3 GPa, and another, PET-MAD, annealed them. VASP, in r²SCAN+rVV10 without spin, then relaxed each glass's atoms and volume at 0 K. The melts were cooled under a load, which was chosen to bring six trial glasses near their measured densities. So fast a quench leaves more disorder than a real glass has, and the composition may really crystallise or unmix.", "cell": "Number 6 of 6. One cell's values scatter about the glass's.", "atoms_in_the_cell": {"Ge": 18, "Sb": 20, "Se": 62}, "structure": {"method": "A learned potential's quench, last relaxed in r²SCAN+rVV10 by our DFT code.", "cubic_cell_side_angstrom": 14.604, "positions_angstrom": {"Ge": [[10.32, 0.12, 4.7], [9.8, 12.8, 13.96], [10.13, 11.59, 10.39], [13.75, 1.45, 4.78], [4.43, 10.98, 1.12], [3.99, 13.44, 8.44], [9.66, 6.97, 3.07], [0.35, 3.99, 9.89], [6.94, 1.75, 9.42], [11.67, 4.12, 11.29], [6.67, 5.5, 1.54], [9.62, 13.57, 7.63], [6.64, 0.9, 6.02], [3.7, 4.4, 3.37], [13.34, 12.54, 5.15], [3.14, 10.25, 8.55], [12.28, 10.23, 13.05], [8.43, 8.53, 9.44]], "Sb": [[8.63, 5.18, 9.52], [1.55, 12.31, 11.99], [9.24, 3.87, 4.1], [2.52, 0.7, 13.93], [2.1, 11.82, 4.38], [0.0, 5.02, 4.06], [5.45, 2.27, 12.84], [14.0, 9.09, 4.14], [3.18, 6.46, 0.55], [5.07, 4.69, 8.08], [11.37, 3.48, 14.57], [7.41, 9.98, 0.03], [0.74, 9.85, 0.87], [11.33, 10.59, 1.93], [2.84, 1.72, 5.7], [14.09, 6.36, 13.78], [1.26, 0.79, 9.92], [9.0, 1.25, 11.89], [0.97, 7.71, 8.59], [5.53, 7.62, 11.03]], "Se": [[1.77, 12.18, 8.57], [5.8, 11.95, 14.04], [10.46, 1.16, 6.79], [3.89, 12.65, 2.7], [9.25, 0.4, 14.39], [4.92, 0.84, 0.37], [13.86, 4.06, 0.38], [1.77, 5.24, 8.45], [8.8, 10.74, 8.64], [11.66, 9.84, 10.81], [1.44, 13.03, 14.57], [11.0, 12.38, 4.79], [6.51, 0.23, 11.54], [8.55, 11.85, 12.19], [7.84, 3.33, 13.02], [13.95, 14.39, 6.5], [2.53, 4.05, 1.38], [7.2, 14.21, 8.16], [8.11, 8.0, 11.72], [3.02, 9.69, 14.28], [5.23, 5.06, 10.65], [11.95, 1.1, 3.2], [4.58, 2.2, 8.63], [10.04, 7.11, 8.48], [1.67, 2.86, 11.47], [7.57, 3.38, 2.12], [13.99, 10.57, 6.3], [13.46, 3.52, 5.87], [14.49, 12.53, 3.09], [7.57, 4.11, 7.4], [1.93, 6.08, 12.88], [14.53, 9.62, 12.85], [12.15, 12.5, 13.79], [8.47, 6.2, 4.94], [8.43, 7.04, 1.03], [10.9, 13.7, 9.78], [2.38, 5.14, 5.17], [13.49, 5.62, 10.8], [5.94, 9.41, 2.07], [0.34, 7.32, 1.52], [13.73, 2.22, 8.99], [5.22, 11.29, 8.38], [14.24, 13.91, 11.27], [6.28, 7.95, 8.55], [2.56, 8.83, 10.41], [13.83, 7.0, 5.62], [4.74, 2.41, 4.1], [8.1, 14.58, 3.99], [4.31, 14.1, 5.82], [5.51, 5.54, 14.07], [10.62, 3.53, 9.28], [3.35, 14.24, 11.65], [10.57, 5.41, 12.96], [12.07, 2.09, 12.4], [11.18, 5.16, 2.79], [5.19, 6.25, 3.26], [2.67, 8.6, 6.86], [11.13, 8.83, 14.59], [10.41, 9.07, 3.83], [8.99, 11.78, 1.43], [2.02, 9.35, 3.5], [1.2, 1.44, 3.58]]}}, "density": {"method": "The volume that VASP's r²SCAN+rVV10 gave after the learned potential's quench.", "known_error": "It was about 4% under the measured density in 32 chalcogenide glasses and films.", "g_per_cm3": 4.61}, "thermal_conductivity": {"method": "Calculated by the harmonic theory of Allen and Feldman, in r²SCAN+rVV10 without spin, by our plane-wave PAW DFT code. That relaxed the cell's atoms again at its volume, to 0.003 eV/Å, and found its force constants by perturbation theory, at 300 eV and Γ. They were interpolated to 4×4×4 wavevectors, with the long-ranged forces of the Born charges. A mode's diffusivity sums its couplings to the others by the heat flux, and we gave that sum's delta function a Gaussian's standard deviation of 0.37 meV, which is four spacings of the lower half of the modes. The modes have Bose–Einstein statistics, and the structure is frozen at every temperature. Anharmonicity, the long free paths of sound waves, any electrons' heat and a film's interfaces are left out.", "known_error": "It usually reads low, and it failed its check on changes. For about 35 chalcogenide glasses and films at room temperature, it gave a median of about 0.75 of the measured value, and 0.6 to 1.15 for eight in ten. Most bulk selenides read about 0.7, as did Ge₂Sb₂Te₅, the best-measured film, while one laboratory's films and two Te-rich glasses mostly read high. It followed the changes among bulk Ge–Ga–Se glasses, but among like tellurides it did worse than assuming none. Other temperatures are unchecked, and many such glasses soften or crystallise below 600 K.", "at_300_k_w_per_m_k": 0.137, "along_x_y_and_z_at_300_k_w_per_m_k": [0.153, 0.158, 0.101], "by_temperature_w_per_m_k": {"100 K": 0.123, "150 K": 0.131, "200 K": 0.135, "250 K": 0.136, "300 K": 0.137, "400 K": 0.139, "500 K": 0.139, "600 K": 0.139}}, "dielectric_response": {"method": "Perturbation theory in r²SCAN+rVV10 by our DFT code, on one shifted k-point, with the ions' part from the harmonic modes at Γ. One soft mode can dominate that part in a cell.", "known_error": "These weren't checked against measurements, and defect levels in a quenched cell's gap can inflate them. In 99 chalcogenide cells the electronic constant was a median 6% above that of a method in VASP, and the static one 9%.", "electronic_dielectric_constant": 7.66, "static_dielectric_constant": 12.9, "mean_born_charges_e": {"Ge": 2.43, "Sb": 2.73, "Se": -1.59}}, "run_times": ["r²SCAN+rVV10 relaxation, perturbation theory with a field and Allen–Feldman sums in our DFT code (100 atoms): 1,055 s on 16 vCPUs (AMD EPYC)."]}